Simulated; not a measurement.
{"formula": "NaNiO2", "space_group": "C2/m", "property": "orbital make-up of the electronic states", "method": {"name": "r²SCAN+U (U = 2.4 eV on Ni), with Löwdin's projections of the states", "program": "our DFT code", "known_error": "In our tests on eleven compounds of Cr to Ni, VASP's U, which acts on other orbitals than our DFT code's, gave the d states 1 to 9 points more of the valence edge, in one made the lowest empty state another band's, and moved the d states' centre up by up to 0.4 eV and the anion's p down by up to 0.6 in the five where those were compared, while another choice of orbitals often changes a share by 10 to 60% of itself."}, "notes": ["Our DFT code projects the states on free atoms' orbitals, made orthogonal by Löwdin's method, and our own script averages over energy, so counts and shares are approximate.", "A shell's centre is the mean energy of the middle 80% of its filled states, over all its element's atoms, and its marks are the means around their 10% and 90% points. Its count includes its share of the bonds, so a formally empty shell has one too.", "What a shell has below the lowest energy that is counted, as in the 2s bands of N, O and F, is left out, so its count can be short.", "Energies are from the valence-band top, and states are counted down to −12 eV. A shell may have gaps between its marks, so its centre is a mean and needn't be a level. Weight in a distant band can pull a mark far out, and the centre too.", "The U lowers the filled states of the shell that it acts on and raises the empty ones, so these figures depend on its size.", "The shares of the highest filled and the lowest empty state are means over any states that are degenerate with them. Those within 0.3 eV can differ, since a flatter band nearby can outweigh that state.", "The rest of the states lies in shells that aren't named, such as most elements' outer s, or in no orbital, as between the atoms. Most metals' empty p shells aren't projected on, so their neighbours' counts and shares take in part of that weight.", "The remaining notes are on the crystal's structure and ground state.", "In our tests on oxides, the gap in r²SCAN with a U missed measured ones by 0.5 eV on average, and was about as often too wide as too narrow.", "r²SCAN+U can choose the wrong magnetic order, or give one to a crystal that really has none."], "caution": "The crystal's structure or ground state is in some doubt; see the notes after the results.", "values": {"filled_shells": {"Ni 3d": {"electrons_per_atom": 8.1, "centre_eV": -3.52, "lower_mark_eV": -5.6, "upper_mark_eV": -1.4}, "O 2p": {"electrons_per_atom": 5.1, "centre_eV": -3.1, "lower_mark_eV": -5.6, "upper_mark_eV": -1.0}}, "shares_within_0.3_eV_of_the_valence_band_top_percent": {"O 2p": 69, "Ni 3d": 29, "the rest": 2}, "shares_within_0.3_eV_of_the_conduction_band_bottom_percent": {"O 2p": 52, "Ni 3d": 42, "the rest": 6}, "shares_of_the_highest_filled_state_percent": {"O 2p": 70, "Ni 3d": 29, "the rest": 1}, "shares_of_the_lowest_empty_state_percent": {"O 2p": 47, "Ni 3d": 44, "the rest": 9}}, "structure": {"cell": {"a": 5.338, "b": 2.831, "c": 5.572, "beta": 110.92}, "sites": [["Na", "2a", 0, 0, 0], ["Ni", "2d", 0, 0.5, 0.5], ["O", "4i", 0.2136, 0, 0.6975]], "relaxed_in": "r²SCAN+U (U = 2.4 eV on Ni)", "starting_structure": "a measured one from the Crystallography Open Database"}, "ground_state": {"method": "r²SCAN+U", "program": "our DFT code", "energy_above_hull_meV_per_atom": 0, "magnetic_order": "antiferromagnetic"}, "notes_on_the_results": {"notes": ["The remaining notes are on the crystal's structure and ground state.", "The electrons with a U may settle in several states, and this is the lowest that a search found in this cell."]}, "run_times": {"this_property": ["Our DFT code, r²SCAN+U single point with density of states (8 atoms, 360 k-points, 2,420-point k-mesh for the density of states, spin-polarised): 16 s on 16 vCPUs (AMD EPYC)."]}}